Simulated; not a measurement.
{"formula": "Na4SnO3", "space_group": "Cc", "property": "band gap under pressure", "method": {"name": "r²SCAN, from cells of slightly less and more volume with the shape and atoms relaxed, at 0 K", "program": "dft", "known_error": "In our tests of r²SCAN on nine mostly stiff crystals without moments, the gap's dE/d ln V was on average 1.0 eV from the measured one and its dE/dP 7 meV per GPa, though a soft crystal's error per GPa can be many times that."}, "notes": ["The slopes leave out spin–orbit coupling, which can change them.", "The remaining notes are on the crystal's structure and ground state.", "The gap in r²SCAN is typically 20 to 30% too narrow, by our tests."], "caution": "Some of these results are doubtful; see the notes after them.", "structure": {"cell": {"a": 5.785, "b": 16.627, "c": 5.852, "beta": 110.08}, "sites": [["Na", "4a", 0, 0.0338, 0], ["Na", "4a", 0.017, 0.4565, 0.0328], ["Na", "4a", 0.0184, 0.2467, 0.0049], ["Na", "4a", 0.4681, 0.3591, 0.0601], ["Sn", "4a", 0.0209, 0.3574, 0.5039], ["O", "4a", 0.222, 0.3396, 0.283], ["O", "4a", 0.2541, 0.4343, 0.7408], ["O", "4a", 0.2773, 0.0623, 0.7907]], "relaxed_in": "r²SCAN", "starting_structure": "a calculated one from the Materials Project"}, "values": {"gap_slope_with_pressure_meV_per_GPa": 5.2, "gap_slope_with_log_volume_eV": -0.2, "least_direct_gap_slope_with_log_volume_eV": -0.57, "hydrostatic_bulk_modulus_GPa": 38.5}, "ground_state": {"method": "r²SCAN", "program": "dft", "energy_above_hull_meV_per_atom": 0, "band_gap_eV": 2.13, "band_gap_with_spin_orbit_eV": 2.13, "magnetic_order": "none"}, "notes_on_the_results": {"notes": ["With 2% less and more volume (steps of 0.02 in ln V), and the shape and atoms relaxed, the pressure changes by +0.81 and −0.73 GPa, which is a bulk modulus of 38.5 GPa. Each 1% of volume changes a by 0.26%, b by 0.51% and c by 0.27%, and the angles too.", "The r²SCAN gap changes by +4 meV when squeezed and by −4 meV when stretched, so dE/d ln V is −0.20 eV and dE/dP is 5.2 meV per GPa.", "The least direct gap changes by +11 meV when squeezed and by −12 meV when stretched, so its dE/d ln V is −0.57 eV and its dE/dP is 14.8 meV per GPa.", "A slope of under 1 eV in the volume is within the method's error, so even its sign is unsure."]}, "run_times": {"this_property": ["r²SCAN relaxation in a fixed cell, 7 runs (16 atoms, 162 k-points): from 18 s (1 step) to 55 s (5 steps) on 16 vCPUs (AMD EPYC), summing to 3.9 min.", "r²SCAN single point with band energies, 3 runs (16 atoms, bands at 63 k-points): from 12 s to 17 s (both of those: 40 k-points) on 16 vCPUs (AMD EPYC), summing to 45 s.", "Together these used 74 vCPU-minutes."]}}